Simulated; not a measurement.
{"formula": "TiPd6Pt", "space_group": "P4/mmm", "property": "electric field gradients and quadrupole couplings", "method": {"name": "r²SCAN", "program": "our DFT code", "known_error": "These runs use's own PAW data, which differ from the ground state's."}, "notes": ["The gradients are for atoms at rest. Vzz is the tensor's principal value of largest size. A coupling is the size of eQVzz/h, for the isotope's tabulated quadrupole moment Q (Stone, IAEA, INDC(NDS)-0833, 2021). A site's number counts its element's sites in the structure's order.", "Spin–orbit coupling is left out, which can move the gradients at and beside Pt. In our tests it moved some heavy elements' by next to nothing, and Bi's in Bi₂Se₃ by over half.", "We haven't compared a gradient at Pt with measurement, so the known error doesn't cover it."], "caution": "Some of these results are doubtful; see the notes after them.", "values": {"sites": {"Ti": {"Vzz_1e21_V_per_m2": -1.5, "asymmetry": 0.0, "isotope": "49Ti", "quadrupole_coupling_size_MHz": 8.98, "highest_NQR_line_MHz": 1.92}, "Pd1": {"Vzz_1e21_V_per_m2": 7.86, "asymmetry": 0.24, "isotope": "105Pd", "quadrupole_coupling_size_MHz": 125, "highest_NQR_line_MHz": 37.2}, "Pd2": {"Vzz_1e21_V_per_m2": -2.44, "asymmetry": 0.07, "isotope": "105Pd", "quadrupole_coupling_size_MHz": 39.0, "highest_NQR_line_MHz": 11.7}, "Pt": {"Vzz_1e21_V_per_m2": -3.64, "asymmetry": 0.0, "Vzz_axis": "along c"}}}, "structure": {"cell": {"a": 5.524, "c": 3.906}, "sites": [["Ti", "1a", 0, 0, 0], ["Pd", "2f", 0, 0.5, 0], ["Pd", "4k", 0.2456, 0.2456, 0.5], ["Pt", "1c", 0.5, 0.5, 0]], "relaxed_in": "r²SCAN", "starting_structure": "a calculated one from the Alexandria database"}, "ground_state": {"method": "r²SCAN", "program": "our DFT code", "energy_above_hull_meV_per_atom": 63, "magnetic_order": "none"}, "notes_on_the_results": {"notes": ["By Löwdin's projections in our DFT code, Pt's d orbitals hold 9.08 electrons, and dxy + dx²−y² − (dxz + dyz)/2 − dz² is −0.10, with z along the axis of Vzz. These counts move charge from anions to cations, so they compare only between sites with like neighbours, and to about 0.03 electron. A positive imbalance makes Vzz more positive, but uneven p orbitals, which aren't counted, often outweigh it.", "The gradient at Pd1, Pd2 and Pt is what is left of large parts that cancel. In our repeats of gradients over 0.3 × 10²¹ V/m² that passed our other checks, our DFT code's and VASP's sizes differed by over a quarter at 3 of 36 sites of Pd.", "At Ti, Pd1 and Pd2, a coarser mesh of k-points may change the gradient by up to a quarter, or by 0.04 × 10²¹ V/m² where it is small."]}, "run_times": {"this_property": ["Our DFT code, r²SCAN single point with electric field gradients (8 atoms, 3,328 k-points): 39 s on 4 vCPUs (Intel Xeon).", "Our DFT code, r²SCAN single point with electric field gradients on a coarser k-mesh as a check (8 atoms, 1,568 k-points): 34 s on 4 vCPUs (Intel Xeon).", "Our DFT code, r²SCAN single point (8 atoms, 784 k-points): 26 s on 4 vCPUs (AMD EPYC).", "Together these used 6.6 vCPU-minutes."]}}